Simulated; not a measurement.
{"step": "Ru(tmm)* → Ru(CH2C(CH)CH2)* + H*", "abbreviations": {"tmm": "trimethylenemethane, C4H6"}, "face": "Ru(10-15)", "about": "Part of a network of reactions for the thermal atomic layer deposition of Ru on itself. The slab was cut from the crystal at rev-vdW-DF2's lattice (a = 2.711, c = 4.276 Å), and is 7.2 Å thick, with its lowest 50% of atoms held. It has narrow (0001) terraces, between steps of both close-packed sorts. In rev-vdW-DF2's tests of this slab with Cl, CO and an adatom, a finer k-mesh than the energies' moved an energy of adsorption by up to 0.01 eV (0.6%), a wider cell (where the site was the same) by 0.01 eV (0.6%), and more held layers by 0.13 eV (7.0%), where the percentages are of those energies' mean size.", "method": "Plane-wave PAW DFT in our DFT code. rev-vdW-DF2 made the structures and vibrations, from starts that learned potentials proposed, and r²SCAN+rVV10, optB88-vdW and RPBE are single points on those structures. optB88-vdW is close kin to rev-vdW-DF2, so their agreement shows little, and RPBE has no dispersion, so it binds large fragments too weakly. A star marks what is adsorbed. Each fragment is alone in its cell on a clean face, where a film that grows is crowded and rough. Energies are electronic, with no zero-point energy unless they say so. The slab is Ru80, with its lowest 40 atoms held, in a cell of 1.35 nm² by 22.5 Å, with a dipole correction. Its k-mesh is 2×2 shifted for structures and 3×3 for energies, which are extrapolated from a Gaussian smearing of 0.2 eV. Each energy had a search for lower electronic states. rev-vdW-DF2's also tested for a magnet, and the other methods have spin only where it found one. Wavenumbers are with the slab held still, so by the reduced mass the stretch of a bond to one of its atoms is too low, by up to about half where that atom is much the lighter. Reactants and products are each at their lowest found, and apart, from runs that aren't among those timed here. Atoms count as bonded within 1.22 times the sum of their covalent radii plus 0.1 Å, and hollows of different stacking aren't told apart.", "search": "The learned potential PET-MAD began 18 scans and 40 guesses with the bonds half made, and refined the lowest, which it also tried at 24 other places. Another learned potential climbed from 32 copies of the lowest tops. DFT tried 2 of the lowest paths, and a lower one may exist. Moves between sites and conformers are taken to be faster than the step. One calculator jumped between all these structures, which is the likely cause of any warning on its trajectory's energy.", "known_errors": ["Against 15 barriers of small molecules on Ru, Rh, Ir and NiAl, derived from measurements (three are those of functionals that match molecular beams, one of them RPBE), the mean absolute error was 0.41 eV (46% of the mean size) in rev-vdW-DF2, 0.50 (55%) in r²SCAN+rVV10, 0.35 (39%) in optB88-vdW and 0.16 (18%) in RPBE. On average rev-vdW-DF2 put the 7 from the gas 0.56 eV (77%) too low, the 5 splittings on the surface 0.29 eV (31%) too low and the 3 recombinations 0.28 eV (22%) too high. In rev-vdW-DF2, 29 differences between them of over 0.2 eV (0.87 on average) were 58% off, and 86% had the right sign. So rev-vdW-DF2 missed our pass mark (0.2 eV and 25%, with differences under 50% off and 85% right in sign). RPBE met it. Trends between faces are barely tested. No measured case had a halogen, a precursor or a large ligand, or was on Mo or a silicide.", "In all 26 whole reactions that were checked against tabulated enthalpies (of metal halides, carbonyls and RuO₄), all four methods put the way from the gaseous precursor to the film too far uphill, by a mean 1.6 to 1.9 eV a molecule (47% to 57% of the mean size). Their spread doesn't show this error, and how it's shared among the steps is unknown.", "A random 162 steps were searched again on PET-MAD alone, about three times as hard and from another seed. In rev-vdW-DF2 its top was over 0.1 eV lower (about 14% of a typical barrier) in 24, and that much higher in 11. Only 10 of the lower ones were converged saddles that lead to the products, and those were at most 0.5 eV lower.", "As a test of the program alone, VASP made r²SCAN+rVV10 single points on the same structures for 1099 steps of smaller fragments without spin. Its barriers differed from our DFT code's by a mean 0.004 eV (0.6% of their mean size), and by at most 0.03."], "outcome": "The top is a saddle that was converged on DFT's forces, with a negative curvature along its mode. DFT relaxations from its two sides gave the structures before and after it. Those could stop at 0.05 eV/Å, so either may be a shelf and no true minimum.", "top_above_the_reactants_eV": {"rev-vdW-DF2": 0.62, "r²SCAN+rVV10": 0.61, "optB88-vdW": 0.75, "RPBE": 0.86, "range": "0.25 eV, 35% of their mean size (0.14 eV without RPBE)"}, "reaction_energy_eV": {"rev-vdW-DF2": -0.18, "r²SCAN+rVV10": -0.27, "optB88-vdW": -0.12, "RPBE": 0.1, "range": "0.37 eV, 221% of their mean size (0.15 eV without RPBE)", "signs": "differ, but only by RPBE's"}, "rates": {"about": "By transition-state theory, at kT/h over the highest in free energy of the top and the two sides, with no tunnelling, diffusion or count of equivalent paths. Where two fragments meet, a constant is per site, and is to be multiplied by both coverages. The adsorbate's atoms vibrate harmonically on a rigid slab, with imaginary modes and those under 50 cm⁻¹ raised to that, which understates the entropy of what is loosely bound.", "°C": [200, 300, 400], "forward": {"rev-vdW-DF2_zero_point_change_to_the_top_eV": -0.16, "rev-vdW-DF2_prefactor_over_the_top_at_300_°C_per_s": "2.2e+12", "log10_rate_constant_per_s": {"rev-vdW-DF2": [7.4, 8.3, 8.9], "r²SCAN+rVV10": [7.5, 8.4, 9.0], "optB88-vdW": [6.0, 7.2, 8.0], "RPBE": [4.8, 6.2, 7.1], "range": [2.7, 2.2, 1.9], "range_without_RPBE": [1.5, 1.2, 1.0]}}, "backward": {"rev-vdW-DF2_zero_point_change_to_the_top_eV": -0.05, "rev-vdW-DF2_prefactor_over_the_top_at_300_°C_per_s": "9.0e+12", "log10_rate_constant_per_s": {"rev-vdW-DF2": [4.9, 6.3, 7.4], "r²SCAN+rVV10": [4.1, 5.7, 6.8], "optB88-vdW": [4.2, 5.8, 6.9], "RPBE": [5.3, 6.7, 7.6], "range": [1.2, 1.0, 0.8], "range_without_RPBE": [0.8, 0.6, 0.6]}}}, "in_rev-vdW-DF2": {"apart": {"Ru(tmm)*": "Ru to 5 Ru; C to 1 Ru (×3)", "Ru(CH2C(CH)CH2)*": "Ru to 5 Ru; C to 1 Ru (×3)", "H*": "H to 2 Ru"}, "along_the_path": {"before": {"eV_against_the_top_on_the_structures_mesh": -0.29, "parting_C6–H7_Å": 1.16, "bonded": "Ru to 5 Ru; C to 1 Ru (×2); C to 2 Ru; H to 1 Ru"}, "top": {"eV_against_the_top_on_the_structures_mesh": 0.0, "parting_C6–H7_Å": 1.57, "bonded": "Ru to 5 Ru; C to 1 Ru (×2); C to 3 Ru; H to 1 Ru"}, "after": {"eV_against_the_top_on_the_structures_mesh": -0.58, "parting_C6–H7_Å": 2.51, "bonded": "Ru to 5 Ru; C to 1 Ru (×2); C to 3 Ru; H to 2 Ru"}}, "at_the_top": {"bonds_to_the_slab_Å": {"Ru1–Ru(s)": [2.48, 2.5, 2.54, 2.55, 2.71], "C2–Ru(s)": [2.13], "C5–Ru(s)": [2.34], "C6–Ru(s)": [2.05, 2.23, 2.48], "H7–Ru(s)": [1.69]}, "own_bonds_Å": {"C2–C5": 1.48, "C5–C6": 1.44, "Ru1–C9": 2.07, "C5–C9": 1.48}, "bader_charge_e": -0.54, "bader_charges_e": {"Ru1": 0.14, "C2": -0.17, "C5": -0.05, "C6": -0.32, "C9": -0.21}, "work_function_eV": {"clean": 4.87, "with_it": 4.56}, "d_band_centre_of_the_bonded_atoms_when_clean_eV": -1.44, "largest_move_of_a_slab_atom_Å": 0.17, "wavenumbers_cm-1": "831i 105 138 154 174 181 246 310 342 400 460 481 527 549 601 643 816 885 903 966 989 1018 1108 1240 1294 1367 1378 1731 2782 2888 2909 3003 3009", "structure_Å": "Ru1 0.00 0.00 0.59; C2 -3.68 0.63 1.91; H3 -4.52 0.19 2.48; H4 -3.37 1.59 2.35; C5 -2.55 -0.31 1.74; C6 -2.81 -1.61 1.18; H7 -4.11 -2.38 1.61; H8 -2.08 -2.40 1.49; C9 -1.21 -0.04 2.28; H10 -1.11 0.90 2.83; H11 -0.77 -0.89 2.83; Ru(s) -0.37 1.33 -1.47; Ru(s) -0.05 -1.49 -1.46; Ru(s) -2.41 -0.33 -0.60; Ru(s) 1.86 1.51 -0.13; Ru(s) 2.14 -1.18 -0.12; Ru(s) -4.69 0.82 0.04; Ru(s) -2.15 -3.04 -0.74; Ru(s) -4.49 -1.93 0.03"}}, "run_times": ["a search for a fragment's poses with the learned potential PET-MAD (91 atoms): 1,104 s on 16 vCPUs (Intel Xeon).", "a search for a step's saddles with the learned potential PET-MAD (91 atoms): 490 s on 16 vCPUs (Intel Xeon).", "rev-vdW-DF2 search for a saddle and its ends in our DFT code, with the learned potential PET-MAD choosing the steps (91 atoms): 752 s on 16 vCPUs (AMD EPYC).", "rev-vdW-DF2 relaxation of a slab in our DFT code (80 atoms): 45 s on 16 vCPUs (AMD EPYC).", "rev-vdW-DF2 single point on a slab in our DFT code, with a search for lower electronic states, 3 runs (80 to 91 atoms): 29 to 685 s each on 16 vCPUs (AMD EPYC, Intel Xeon).", "r²SCAN+rVV10 single point on a slab in our DFT code, with a search for lower electronic states, 2 runs (80 to 91 atoms): 156 to 603 s each on 16 vCPUs (AMD EPYC, Intel Xeon).", "optB88-vdW single point on a slab in our DFT code, with a search for lower electronic states, 2 runs (80 to 91 atoms): 54 to 60 s each on 16 vCPUs (AMD EPYC).", "RPBE single point on a slab in our DFT code, with a search for lower electronic states, 2 runs (80 to 91 atoms): 37 to 127 s each on 16 vCPUs (AMD EPYC, Intel Xeon).", "searches for saddles and their ends with a learned potential, and not DFT (91 atoms): 22 s on one shared H100.", "rev-vdW-DF2 force constants of an adsorbate by finite differences in our DFT code, 2 runs (91 atoms): 525 to 1,543 s each on 16 vCPUs (AMD EPYC)."]}